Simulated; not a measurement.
{"formula": "Sb2(SO4)3", "space_group": "R-3", "property": "relaxed structure and formation energy", "method": {"name": "r²SCAN", "program": "dft", "known_error": "On oxides and halides in our tests, it missed measured formation enthalpies by 0.07 eV per atom and volumes by 1% on average. Its competing phases and elements may have used any of our builds. Put on one zero, their energies agreed within 0.13 meV per atom in nine of ten, but about one magnetic run in fifty ended in another state."}, "notes": ["The values with spin–orbit coupling rest on a further run, with no atom moved. All the others leave it out.", "The hull is built from a list of measured and predicted phases of these elements, in the same method. Most of those were relaxed by a learned potential and then loosely by DFT, which in a few left the potential's cell as it was.", "A label such as Sb1 counts that element's sites, in the structure's order.", "The formation energy is relative to rhombohedral Sb, orthorhombic S₈ and O₂ molecules.", "The gap in r²SCAN is typically 20 to 30% too narrow, by our tests.", "With spin–orbit coupling a gap in r²SCAN is usually too narrow, so it needn't be nearer the real one than the gap without."], "caution": "Some of these results are doubtful; see the notes after them.", "values": {"formation_energy_eV_per_atom": -1.362, "energy_above_hull_meV_per_atom": 21, "cohesive_energy_eV_per_atom": 4.19, "band_gap_eV": 4.92, "gap_is_direct": true, "least_direct_gap_eV": 4.92, "density_g_per_cm3": 3.3, "volume_Å3_per_atom": 15.76, "magnetic_order": "none", "formation_energy_with_spin_orbit_eV_per_atom": -1.356, "band_gap_with_spin_orbit_eV": 4.78, "least_direct_gap_with_spin_orbit_eV": 4.81, "dimensions_of_bonding": 3, "is_polar": false, "nearest_neighbours_Å": {"S–O": 1.45, "Sb–O": 2.07}, "neighbours": {"Sb1": "6 O (3 at 2.08 and 3 at 2.48 Å)", "Sb2": "6 O (3 at 2.07 and 3 at 2.58 Å) [SbO₃ trigonal pyramid]", "S": "4 O (2 at 1.45, 1 at 1.50 and 1 at 1.52 Å)", "O1 and O3": "1 S at 1.45 Å and 1 Sb at 2.48 to 2.58 Å (S–O–Sb 131 to 145°)", "O2 and O4": "1 S at 1.50 to 1.52 Å and 1 Sb at 2.07 to 2.08 Å (S–O–Sb 137 to 153°)"}, "lowest_mixture_of_other_formulas": [{"formula": "Sb2O(SO4)2", "space_group": "P4_12_12", "share_of_atoms": 0.574, "formation_energy_eV_per_atom": -1.409, "structure_is_from": "the Materials Project"}, {"formula": "Sb2S6O21", "space_group": "P-1", "share_of_atoms": 0.426, "formation_energy_eV_per_atom": -1.288, "structure_is_from": "the Materials Project"}], "energy_above_that_mixture_meV_per_atom": -5}, "measured": ["Measured on Sb2(SO4)3 (P21/c): formation enthalpy -574.2 kcal/mol (298 K).", "Measured on Sb2(SO4)3 (P21/c): formation enthalpy -2402 kJ/mol (298 K).", "Measured on Sb2S3O12 (P21/c): volume 12.96 Å³/atom (diffraction)."], "structure": {"cell": {"a": 9.461, "c": 20.737}, "sites": [["Sb", "6c", 0, 0, 0.1294], ["Sb", "6c", 0, 0, 0.3618], ["S", "18f", 0.0092, 0.2602, 0.2504], ["O", "18f", 0.0109, 0.7612, 0.0858], ["O", "18f", -0.008, 0.1757, 0.187], ["O", "18f", 0.0355, 0.5217, 0.0687], ["O", "18f", 0.0713, 0.8744, 0.6996]], "relaxed_in": "r²SCAN", "before_relaxation": {"source": "a calculated one from the Alexandria database", "space_group": "R-3", "cell": {"a": 9.408, "c": 22.626}, "sites": [["Sb", "6c", 0, 0, 0.1401], ["Sb", "6c", 0, 0, 0.3539], ["S", "18f", 0.0023, 0.2668, 0.2518], ["O", "18f", 0.0057, 0.7761, 0.0868], ["O", "18f", 0.0076, 0.1927, 0.193], ["O", "18f", 0.0534, 0.5497, 0.0641], ["O", "18f", 0.0776, 0.8728, 0.7037]]}}, "notes_on_the_results": {"notes": ["DFT reaches this structure both by itself and after a learned potential has taken the relaxation's first steps. No distortion of lower symmetry was looked for, except any that an order of spins or orbitals brings, so the crystal may be unstable against one.", "In a separate calculation of its elastic constants at 0 K, a strain lowered the structure's energy, so it came out mechanically unstable. These values are for it undistorted.", "Through its 6 O, each Sb shares corners with 6 S. Through its 4 O, S shares corners with 4 Sb.", "The crystal lies 21 meV per atom above another structure of this formula, one from OQMD in space group P2_1/c. That structure has a formation energy of −1.384 eV per atom and 13.4 Å³ per atom, and is listed with 68 atoms in its primitive cell. On its own mesh of k-points, that structure's gap is 4.7 eV in r²SCAN.", "No moments survive from a start with parallel spins.", "The band gap is direct, at the zone-boundary point k = (0, 0, 1.5). Here k is in the reciprocal axes of the conventional cell."]}, "run_times": {"relaxation_and_ground_state": ["The learned potential PET-MAD, first guess at the structure, which DFT may not use (34 atoms): 12 s on 4 vCPUs (Intel Xeon).", "r²SCAN single point, 2 runs (34 atoms, spin-polarised): 6 s (16 k-points) and 12 s (3×3×3 k-mesh) on 16 vCPUs (Intel Xeon).", "r²SCAN single point (34 atoms, 16 k-points): 22 s on 4 vCPUs (Intel Xeon).", "r²SCAN relaxation, 4 runs (34 atoms): from 13 s (3×3×3 k-mesh, 9 steps) to 30 s (16 k-points, 6 steps) on 16 vCPUs (Intel Xeon), summing to 85 s.", "r²SCAN single point with band energies, 3 runs (34 atoms, 3×3×3 k-mesh): from 21 s (bands at 32 k-points) to 32 s (bands at 39 k-points) on 16 vCPUs (Intel Xeon), summing to 77 s.", "r²SCAN+SOC single point with band energies, 2 runs (34 atoms, 16 k-points): 21 s (bands at 10 k-points) and 30 s (with a search for the band edges over many further k-points) on 16 vCPUs (Intel Xeon).", "Together these used 64 vCPU-minutes."]}}